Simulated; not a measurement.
{"formula": "K4TlF5", "space_group": "Immm", "property": "Bader charges", "method": {"name": "r²SCAN, with Bader's analysis of the density", "program": "our DFT code", "known_error": "In our tests on over 100 crystals, our DFT code's and VASP's mean charges of an element differed by 0.01 e in the median, and by about 0.3 e at most, in perchlorates, where our DFT code's match a calculation with all the electrons."}, "notes": ["A Bader charge is not an oxidation state: in a salt it's usually smaller, and in an alloy it also counts how the atoms share the space.", "Our own script averages the atoms' charges, and gives any maximum of the density on a bond between two like atoms of a non-metal or metalloid to those atoms.", "The values leave out spin–orbit coupling.", "The remaining notes are on the crystal's structure and ground state.", "Without spin–orbit coupling, the gap in r²SCAN of a halide of Tl or Pb is typically about 10% too narrow.", "With spin–orbit coupling a gap in r²SCAN is usually too narrow, so it needn't be nearer the real one than the gap without."], "values": {"mean_charges_e": {"K": 0.87, "Tl": 0.81, "F": -0.86}, "mean_basin_volumes_Å3": {"K": 19.5, "Tl": 28.7, "F": 17.5}}, "structure": {"cell": {"a": 3.786, "b": 5.372, "c": 19.069}, "sites": [["K", "4i", 0, 0, 0.2026], ["K", "4i", 0, 0, 0.399], ["Tl", "2a", 0, 0, 0], ["F", "2d", 0.5, 0, 0.5], ["F", "4j", 0.5, 0, 0.1065], ["F", "4j", 0.5, 0, 0.3011]], "relaxed_in": "r²SCAN", "starting_structure": "a calculated one, made by putting other elements into a structure from the Materials Project or the Crystallography Open Database and relaxing it with the learned potential PET-OMat"}, "ground_state": {"method": "r²SCAN", "program": "our DFT code", "energy_above_hull_meV_per_atom": 12, "magnetic_order": "none"}, "run_times": {"this_property": ["Our DFT code, r²SCAN single point with Bader charges (10 atoms, 240 k-points): 22 s on 4 vCPUs (Intel Xeon)."]}}